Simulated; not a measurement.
{"formula": "VRh2Al3", "space_group": "P4/mmm", "property": "magnetic ground state among collinear orders", "method": {"name": "r²SCAN", "program": "dft", "known_error": "On metals of V to Ni other than oxides and halides in our tests, it told rightly whether a magnet has a net moment or is an antiferromagnet in 82 of 96, made strong magnets' net moments 14% too large on average, and gave moments to 13 of 22 that have no magnetic order. Its competing phases and elements may have used any of our builds. Put on one zero, their energies agreed within 0.13 meV per atom in nine of ten, but about one magnetic run in fifty ended in another state."}, "notes": ["The moments are spins alone, and a site's is that within a sphere whose radius is about 0.4 of its atom's shortest bond.", "Plain r²SCAN's moments in the antiferromagnetic metals that we tested were about right where the measured ones are large, but 1 to 2 μB too high where those are about 2 μB or less. Plain r²SCAN also gives moments, small or large, to many metals that have no magnetic order."], "caution": "Some of these results are doubtful; see the notes after them.", "structure": {"cell": {"a": 2.977, "c": 9.275}, "sites": [["V", "1a", 0, 0, 0], ["Rh", "2g", 0, 0, 0.3385], ["Al", "1d", 0.5, 0.5, 0.5], ["Al", "2h", 0.5, 0.5, 0.1792]], "relaxed_in": "r²SCAN", "starting_structure": "a calculated one from the Alexandria database"}, "values": {"magnetic_order": "antiferromagnetic", "kind_of_order_is_decided_in_this_method": true, "net_moment_μB_per_formula_unit": 0.0, "site_moments_μB": {"V": [1.89, -1.89]}, "list_of_orders": [{"order": "the ground state's order (spins opposed in all of the V–V pairs at 2.98 Å and all at 9.27 Å)", "energy_meV_per_magnetic_atom": -133}, {"order": "spins opposed in all of the V–V pairs at 2.98 Å and none at 9.27 Å", "energy_meV_per_magnetic_atom": -106}, {"order": "spins opposed in half of the V–V pairs at 2.98 Å and all at 9.27 Å (1.2 μB on V)", "energy_meV_per_magnetic_atom": -15.5}, {"order": "no moments", "energy_meV_per_magnetic_atom": 0}]}, "ground_state": {"method": "r²SCAN", "program": "dft", "energy_above_hull_meV_per_atom": 53}, "notes_on_the_results": {"notes": ["By their coarse meshes of k-points, the list's energies can be several meV off.", "Spins are opposed in all of the V–V pairs at 2.98 Å and in none at 4.21 Å. The spins form alternating (111) layers, 2.1 Å apart. Only some starts reach its moments, and DFT often gives such a metal moments that the real one lacks, so this one's may not be real.", "This is the lowest state found from 14 collinear starts. The list's distances and energies, per V, are from rougher runs with fewer k-points, on one structure close to the final one. With the two compared states relaxed and with the full k-points, this state lies 69 meV per V below the state without moments."]}}